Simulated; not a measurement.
{"formula": "C12H11NO2S", "space_group": "P-1", "property": "relaxed structure and formation energy", "method": {"name": "r²SCAN+rVV10", "program": "dft", "known_error": "On molecular and organic crystals with hydrogen in our tests, none with a Hubbard U, it put 14 formation energies 0.1 eV per atom below their measured enthalpies, and made volumes 5% too small, on average. Its competing phases and elements may have used any of our builds. Put on one zero, their energies agreed within 0.13 meV per atom in nine of ten, but about one magnetic run in fifty ended in another state."}, "notes": ["The hull is built from a list of measured and predicted phases of these elements, in the same method. Most of those were relaxed by a learned potential and then loosely by DFT, which in a few left the potential's cell as it was.", "The formation energy leaves out zero-point energy, which matters with so much hydrogen.", "The cohesive energy is relative to free atoms, and not to free molecules.", "An organic compound can lie far above the hull and still keep, since its bonds change only over high barriers.", "The groups are judged by their atoms' distances, and leave out bonds to metals.", "A label such as C1 counts that element's sites, in the structure's order.", "The formation energy is relative to graphite, H₂ molecules, O₂ molecules, N₂ molecules and orthorhombic S₈.", "Our list of phases has no other structure of this formula, so none was compared.", "In a crystal of molecules, the gap in r²SCAN+rVV10 was typically 35 to 45% narrower than by G₀W₀ in our tests."], "structure": {"cell": {"a": 7.693, "b": 7.828, "c": 9.915, "alpha": 99.85, "beta": 96.85, "gamma": 106.06}, "sites": [["C", "2i", 0.0427, 0.3868, 0.3069], ["C", "2i", 0.0613, 0.6718, 0.8045], ["C", "2i", 0.169, 0.4495, 0.4327], ["C", "2i", 0.1864, 0.3282, 0.5192], ["C", "2i", 0.227, 0.0937, 0.6977], ["C", "2i", 0.2668, 0.5945, 1.0171], ["C", "2i", 0.2688, 0.7599, 0.3929], ["C", "2i", 0.2832, 0.6313, 0.4744], ["C", "2i", 0.3408, 0.2083, 0.1492], ["C", "2i", 0.3155, 0.3845, 0.6404], ["C", "2i", 0.4137, 0.6889, 0.5978], ["C", "2i", 0.4322, 0.5668, 0.6796], ["H", "2i", 0.0981, 0.1891, 0.4885], ["H", "2i", 0.0842, 0.089, 0.7017], ["H", "2i", 0.1501, 0.4928, 0.0373], ["H", "2i", 0.2567, 0.2055, 0.052], ["H", "2i", 0.253, 0.1553, 0.2206], ["H", "2i", 0.238, 0.022, 0.5959], ["H", "2i", 0.2772, 0.0316, 0.778], ["H", "2i", 0.3366, 0.5348, 0.9416], ["H", "2i", 0.3623, 0.6606, 0.1141], ["H", "2i", 0.4329, 0.1262, 0.1296], ["H", "2i", 0.4986, 0.1713, 0.3738], ["O", "2i", 0.3431, 0.2778, 0.7283], ["O", "2i", 0.4449, 0.3945, 0.2024], ["N", "2i", 0.2594, 0.8705, 0.3303], ["S", "2i", 0.1937, 0.7746, 0.9581]], "relaxed_in": "r²SCAN+rVV10", "before_relaxation": {"source": "a measured one from the Crystallography Open Database", "space_group": "P-1", "cell": {"a": 8.024, "b": 8.219, "c": 10.083, "alpha": 97.72, "beta": 99.44, "gamma": 111.16}, "sites": [["C", "2i", 0.0324, 0.3851, 0.3134], ["C", "2i", 0.0772, 0.6708, 0.7935], ["C", "2i", 0.1702, 0.45, 0.438], ["C", "2i", 0.1917, 0.3352, 0.5222], ["C", "2i", 0.2426, 0.1109, 0.6984], ["C", "2i", 0.2628, 0.5738, 0.9978], ["C", "2i", 0.2668, 0.7552, 0.3983], ["C", "2i", 0.2871, 0.6296, 0.479], ["C", "2i", 0.3019, 0.1952, 0.1566], ["C", "2i", 0.3302, 0.3953, 0.6402], ["C", "2i", 0.4283, 0.6917, 0.5977], ["C", "2i", 0.4485, 0.5773, 0.6792], ["H", "2i", 0.1115, 0.2158, 0.4988], ["H", "2i", 0.1186, 0.1012, 0.6923], ["H", "2i", 0.1477, 0.4865, 0.0036], ["H", "2i", 0.2152, 0.1813, 0.0736], ["H", "2i", 0.2372, 0.1547, 0.2256], ["H", "2i", 0.2518, 0.0522, 0.6126], ["H", "2i", 0.2763, 0.0557, 0.7706], ["H", "2i", 0.3129, 0.5217, 0.9319], ["H", "2i", 0.3468, 0.6127, 0.0863], ["H", "2i", 0.373, 0.1262, 0.1385], ["H", "2i", 0.4914, 0.1889, 0.3788], ["O", "2i", 0.362, 0.2931, 0.7275], ["O", "2i", 0.4213, 0.3793, 0.2041], ["N", "2i", 0.2496, 0.8566, 0.3368], ["S", "2i", 0.2275, 0.7616, 0.945]]}}, "values": {"formation_energy_eV_per_atom": -0.027, "energy_above_hull_meV_per_atom": 324, "cohesive_energy_eV_per_atom": 4.91, "band_gap_eV": 2.49, "gap_is_direct": false, "least_direct_gap_eV": 2.57, "density_g_per_cm3": 1.39, "volume_Å3_per_atom": 10.31, "magnetic_order": "none", "covalent_groups_of_non_metals_per_formula_unit": {"C12H11NO2S": 1}, "dimensions_of_bonding": 0, "is_polar": false, "nearest_neighbours_Å": {"C–H": 1.08, "C–N": 1.16, "C–C": 1.22, "C–O": 1.34, "C–S": 1.66}, "neighbours": {"C1": "2 C at 1.22 and 1.41 Å (177° apart)", "C2": "1 C at 1.22 Å and 1 S at 1.66 Å (C–C–S 173°)", "C3 and C8": "3 C at 1.41 Å", "C4 and C11": "1 H at 1.08 Å and 2 C at 1.38 to 1.41 Å (C–C–C 120 to 121°)", "C5 and C9": "3 H at 1.09 Å and 1 O at 1.43 Å", "C6": "3 H at 1.09 Å and 1 S at 1.81 Å", "C7": "1 N at 1.16 Å and 1 C at 1.41 Å (N–C–C 178°)", "C10 and C12": "1 O at 1.34 to 1.35 Å and 2 C at 1.38 to 1.42 Å", "H1, H2, H3, H4, H5, H6, H7, H8, H9, H10 and H11": "1 C at 1.08 to 1.09 Å", "O1 and O2": "2 C at 1.34 to 1.43 Å (117 to 118° apart)", "N": "1 C at 1.16 Å", "S": "2 C at 1.66 and 1.81 Å (104° apart)"}, "lowest_mixture_of_other_formulas": [{"formula": "C", "share_of_atoms": 0.417}, {"formula": "H2O", "space_group": "R-3", "share_of_atoms": 0.222, "formation_energy_eV_per_atom": -1.067, "structure_is_from": "the Materials Project"}, {"formula": "(NH4)2S", "space_group": "Fm-3m", "share_of_atoms": 0.153, "formation_energy_eV_per_atom": -0.377, "structure_is_from": "OQMD"}, {"formula": "CH4", "space_group": "I-43m", "share_of_atoms": 0.139, "formation_energy_eV_per_atom": -0.258, "structure_is_from": "the Materials Project"}, {"formula": "(NH4)2S5", "space_group": "P2_1/c", "share_of_atoms": 0.069, "formation_energy_eV_per_atom": -0.3, "structure_is_from": "the Materials Project"}], "energy_above_that_mixture_meV_per_atom": 324}, "measured": ["Measured at an unlisted temperature: a = 8.024 Å, b = 8.219 Å, c = 10.083 Å, α = 97.72°, β = 99.44° and γ = 111.16° (Kumar et al., Organic letters, 2008; COD 1504568). The relaxed volume is 7.0% smaller. In the measured cell, the relaxed fractional coordinates put the farthest atom 0.50 Å from its measured place. One C atom's nearest C in the measured crystal lies at 1.19 Å, and in the relaxed one those two lie 1.22 Å apart. One C atom's nearest N in the measured crystal lies at 1.14 Å, and in the relaxed one those two lie 1.16 Å apart. Either the calculation or the measurement may be at fault, since published coordinates are often much less sure than the cell."], "notes_on_the_results": {"notes": ["DFT reaches this structure both by itself and after a learned potential has taken the relaxation's first steps. No distortion of lower symmetry was looked for, except any that an order of spins or orbitals brings, so the crystal may be unstable against one.", "Its volume ends 7% smaller than in the measured structure from which it began. The calculation leaves out thermal and zero-point expansion.", "The strongest bonds, judged by their lengths, form separate C₁₂H₁₁O₂NS groups, and the shortest contact between those is H–O at 2.35 Å. Between atoms other than H it is C–O at 3.04 Å.", "No moments survive from a start with parallel spins.", "The band gap is indirect, from the zone-boundary point k = (0.5, 0, −0.5) to the zone-boundary point k = (0.5, −0.5, 0.5). The least direct gap lies at a point near k = (−0.54, 0.34, 0.48). Here k is in the reciprocal axes of the conventional cell."]}, "run_times": {"relaxation_and_ground_state": ["The learned potential PET-MAD, first guess at the structure, which DFT may not use (54 atoms): 44 s on 4 vCPUs (AMD EPYC).", "r²SCAN+rVV10 single point, 2 runs (54 atoms, 18 k-points, spin-polarised): 12 to 26 s each on 16 vCPUs.", "r²SCAN+rVV10 relaxation, 5 runs (54 atoms): from 7 s (18 k-points, 2 steps) to 32 s (18 k-points, 16 steps) on 16 vCPUs, summing to 1.8 min.", "r²SCAN+rVV10 single point with band energies, 3 runs (54 atoms, 18 k-points): from 9 s (bands at 15 k-points) to 25 s (bands at 86 k-points) on 16 vCPUs (AMD EPYC), summing to 53 s.", "Together these used 55 vCPU-minutes."]}}